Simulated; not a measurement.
{"formula": "Pr2Re3B6", "space_group": "C2/c", "property": "electric field gradients and quadrupole couplings", "method": {"name": "r²SCAN", "program": "our DFT code", "known_error": "In our tests on 74 crystals, 83 quadrupole couplings of various elements lay typically 10% from the measured ones, and within 25% four times in five, though small ones can be far off."}, "notes": ["The gradients are for atoms at rest. Vzz is the tensor's principal value of largest size. A coupling is the size of eQVzz/h, for the isotope's tabulated quadrupole moment Q (Stone, IAEA, INDC(NDS)-0833, 2021). A site's number counts its element's sites in the structure's order. The gradients are calculated with harder PAW data than usual, which can change the gradients at elements other than Re by about a tenth.", "Spin–orbit coupling is left out, which can move the gradients at and beside Re. In our tests it moved some heavy elements' by next to nothing, and Bi's in Bi₂Se₃ by over half.", "In our tests on five metals of lanthanides with 4f in the core, each relaxed in both codes, our DFT code's and VASP's gradients at atoms other than the lanthanide and Pt differed by up to a quarter, and small ones and their asymmetries by more.", "Any hyperfine field from the 4f moments of Pr is left out.", "The remaining notes are on the crystal's structure and ground state.", "Pr is calculated as trivalent, with its 4f electrons held in the core, so their moment and levels are left out. Its PAW file is pslibrary's, regenerated with an added f projector that was set by agreement with VASP.", "The ground state's values with spin–orbit coupling are our DFT code's without it, plus the changes that VASP finds in r²SCAN, since our DFT code can't add it with our PAW files that hold 4f electrons in the core."], "caution": "Some of these results are doubtful; see the notes after them.", "structure": {"cell": {"a": 6.809, "b": 10.669, "c": 7.624, "beta": 91.01}, "sites": [["Pr", "8f", 0.2334, 0.1746, 0.1735], ["Re", "4e", 0, 0.917, 0.25], ["Re", "8f", 0.103, 0.4079, 0.4124], ["B", "8f", 0.1054, 0.045, 0.4673], ["B", "8f", 0.1289, 0.2132, 0.5204], ["B", "8f", 0.1965, 0.455, 0.1325]], "relaxed_in": "r²SCAN", "starting_structure": "a measured one from the Crystallography Open Database"}, "values": {"sites": {"Pr": {"Vzz_1e21_V_per_m2": null}, "Re1": {"Vzz_1e21_V_per_m2": -7.65, "asymmetry": 0.35, "Vzz_axis": "towards a neighbouring B", "isotope": "187Re", "quadrupole_coupling_size_MHz": 359, "highest_NQR_line_MHz": 105}, "Re2": {"Vzz_1e21_V_per_m2": -28.2, "asymmetry": 0.7, "Vzz_axis": "at 14° to its shortest bond (to B)", "isotope": "187Re", "quadrupole_coupling_size_MHz": 1322, "highest_NQR_line_MHz": 367}, "B1": {"Vzz_1e21_V_per_m2": -0.66, "asymmetry": 0.6, "isotope": "11B", "quadrupole_coupling_size_MHz": 0.652, "highest_NQR_line_MHz": 0.345}, "B2": {"Vzz_1e21_V_per_m2": -0.61, "asymmetry": 0.36, "isotope": "11B", "quadrupole_coupling_size_MHz": 0.594, "highest_NQR_line_MHz": 0.303}, "B3": {"Vzz_1e21_V_per_m2": 1.27, "asymmetry": 0.52, "isotope": "11B", "quadrupole_coupling_size_MHz": 1.25, "highest_NQR_line_MHz": 0.65}}}, "ground_state": {"method": "r²SCAN", "program": "our DFT code", "energy_above_hull_meV_per_atom": 8, "magnetic_order_without_4f_moments": "none"}, "notes_on_the_results": {"notes": ["In 10²¹ V/m², Vzz comes out as −16.7 (asymmetry 0.97) at Pr. That isn't given as a value, since the 4f electrons are frozen as a round shell, which leaves out their own gradient.", "By Löwdin's projections, Re1's d orbitals hold 5.85 electrons, and dxy + dx²−y² − (dxz + dyz)/2 − dz² is +0.04, with z along the axis of Vzz; Re2's d orbitals hold 5.82 electrons, and dxy + dx²−y² − (dxz + dyz)/2 − dz² is −0.06, with z along the axis of Vzz. These counts move charge from anions to cations, so they compare only between sites with like neighbours, and to about 0.03 electron. A positive imbalance makes Vzz more positive, but uneven p orbitals, which aren't counted, often outweigh it.", "At B1, B2 and B3, a coarser mesh of k-points may change the gradient by up to a quarter, or by 0.04 × 10²¹ V/m² where it is small.", "Where the asymmetry is near 1, Vzz's sign and axis say little."]}, "run_times": {"this_property": ["Our DFT code, r²SCAN single point with electric field gradients, 2 runs (22 atoms, 800 eV cutoff): 54 s (360 k-points) and 2.1 min (700 k-points) on 16 vCPUs (AMD EPYC).", "Our DFT code, r²SCAN single point (22 atoms, 360 k-points): 25 s on 16 vCPUs (AMD EPYC).", "Together these used 55 vCPU-minutes."]}}